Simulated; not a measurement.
{"formula": "Ba3Mg2Ga2", "space_group": "Pbcm", "property": "orbital make-up of the electronic states", "method": {"name": "r²SCAN, with Löwdin's projections of the states", "program": "our DFT code", "known_error": "In our tests on 61 crystals, our DFT code and VASP agreed within 0.05 eV on a centre and 1 point on a share nine times in ten, but another choice of orbitals often changes a share by 10 to 60% of itself, and typically moves a centre by 0.1 eV, or by 0.3 for an early metal's d and 0.7 for a metal's p."}, "notes": ["Our DFT code projects the states on free atoms' orbitals, made orthogonal by Löwdin's method, and our own script averages over energy, so counts and shares are approximate.", "A shell's centre is the mean energy of the middle 80% of its filled states, over all its element's atoms, and its marks are the means around their 10% and 90% points. Its count includes its share of the bonds, so a formally empty shell has one too.", "Energies are from the Fermi level, and states are counted down to −17 eV. A shell may have gaps between its marks, so its centre is a mean and needn't be a level. Weight in a distant band can pull a mark far out, and the centre too.", "Densities of states are of both spins, and are converged to about 5%, except beside narrow peaks and in dips. Those at the Fermi level are averaged over about 0.1 eV, so beside a steep edge they take in its tail.", "The rest of the states lies in shells that aren't named, such as most elements' outer s, or in no orbital, as between the atoms. Most metals' empty p shells aren't projected on, so their neighbours' counts and shares take in part of that weight.", "The empty d shell of Ba is projected on for the shares, and not for the counts.", "The d shell of Ba is wide enough to take in part of the neighbours' states, so its weight at the Fermi level can be too high.", "These states are calculated without spin–orbit coupling, which would split Ba 5p."], "caution": "The crystal's structure or ground state is in some doubt; see the notes after the results.", "structure": {"cell": {"a": 7.077, "b": 8.7, "c": 15.568}, "sites": [["Ba", "4d", 0.1539, 0.2376, 0.25], ["Ba", "8e", 0.4073, 0.592, 0.1096], ["Mg", "8e", 0.0979, 0.5579, 0.581], ["Ga", "4c", 0.1705, 0.25, 0], ["Ga", "4d", 0.2989, 0.869, 0.25]], "relaxed_in": "r²SCAN", "starting_structure": "a calculated one from the Alexandria database"}, "values": {"filled_shells": {"Ba 5p": {"electrons_per_atom": 6.0, "centre_eV": -14.18, "lower_mark_eV": -14.5, "upper_mark_eV": -14.0}, "Ga 4s": {"electrons_per_atom": 1.7, "centre_eV": -5.7, "lower_mark_eV": -6.5, "upper_mark_eV": -3.3}, "Ga 4p": {"electrons_per_atom": 3.6, "centre_eV": -1.15, "lower_mark_eV": -3.3, "upper_mark_eV": -0.3}}, "states_at_the_fermi_level_per_eV_per_atom": 0.37, "mean_states_per_eV_per_atom_in_ranges_from_the_fermi_level": {"−1.5 to 0 eV": 0.72, "−0.3 to 0 eV": 0.56, "0 to 0.3 eV": 0.44, "0 to 1.5 eV": 0.79}, "shares_at_the_fermi_level_percent": {"Ba 5d": 49, "Ga 4p": 35, "Ga 4s": 1, "the rest": 14}, "states_at_the_fermi_level_per_eV_per_atom_of_its_element": {"Ba 5d": 0.43, "Ga 4s": 0.01, "Ga 4p": 0.46}}, "ground_state": {"method": "r²SCAN", "program": "our DFT code", "energy_above_hull_meV_per_atom": 52, "magnetic_order": "ferrimagnetic"}, "notes_on_the_results": {"notes": ["Within 1.5 eV of the Fermi level the density of states, per eV and atom and averaged over about 0.1 eV, is highest (1.08) at −0.45 eV. It stays above half of that from −1.03 to −0.18 eV. Within 1.5 eV of the Fermi level it is lowest (0.37) at the Fermi level.", "The remaining notes are on the crystal's structure and ground state.", "DFT often gives a metal weak moments that the real one lacks, so this one's may not be real."]}, "run_times": {"this_property": ["Our DFT code, r²SCAN single point with density of states, 4 runs (28 atoms, 60 k-points, 400-point k-mesh for the density of states, spin-polarised): 14 to 28 min each on 16 vCPUs, summing to 94 min.", "Of these, the runs added for the analysis of the shells (methods run: r²SCAN) used 11 vCPU-hours.", "Of these, the runs added for the analysis of the Fermi level (methods run: r²SCAN) used 14 vCPU-hours.", "A calculation may also rest on runs that weren't added for it."]}}